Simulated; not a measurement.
{"material": "amorphous Al₇₅Ba₂₀Si₅ oxide", "family": "optical oxide films and glasses", "design": {"base": "Al", "second": "Ba", "second_percent": 20, "third": "Si", "third_percent": 5, "fourth": null, "fourth_percent": 0}, "nominal_atomic_percent": {"Al": 30.93, "Ba": 8.25, "O": 58.76, "Si": 2.06}, "method": "One cell of this glass, which learned potentials quenched from the melt and DFT then relaxed. One cell's values scatter about the glass's. Springs kept the hot anions from pairing. So fast a quench leaves more disorder than a real glass has, and the composition may really crystallise or unmix. VASP then calculated the cells in r²SCAN+rVV10 at one k-point, without spin. A cell counts as relaxed if no force is over 0.15 eV/Å. A learned potential proposes how the ions follow a strain or a field, and directions in which it slides are pinned. That can leave one cell's modulus a fifth too high. The moduli are Voigt's averages, an upper bound. Neighbours are counted within 1.32 times the cation's usual distance to its three nearest anions, and their means are over the cations. The mean bond length averages each kind of bond's median. The formation energy is from the elements' crystals and molecules, whose runs had their own cutoff and k-meshes, with no correction. The electrons' responses are plain r²SCAN's. The spectrum is of independent electrons on a finer mesh, with the empty bands raised by HSE06's shift. Tauc's line is fitted where α is 30,000 to 200,000 per cm, and no gap is given where it ends well below the cells' lowest transitions. The index is at 633 nm, from ε∞ in a finite field, with that spectrum's dispersion.", "check_against_measurements": {"summary": "Against measurements on dense films and bulk glasses of oxides and oxynitrides, this method's mean error, and its root-mean-square error in a change, were: density 1% low and 5% (45 cases); Young's modulus 18% low and 21% (29 cases); index 1% high and 3% (34 cases); dielectric constant κ 3% low and 37% (76 cases); Tauc gap 13% low and 23% (31 cases, and 1 with no value). Over amorphous materials of all sorts, they were 1% high and 2% for 50 bond lengths, and 1% high and 13% for 53 coordination numbers. No formation energy or thermal conductivity was compared.", "properties": {"density": {"bar": "met", "least_change_taken_as_resolved": "12%"}, "Young's modulus": {"bar": "missed, with an error in a change of 21% (23% among films), against a bar of 11% and 64% for predicting no change", "least_change_taken_as_resolved": "26%"}, "refractive index": {"bar": "missed, with an error in a change of 4.1% among films, against a bar of 3.5% and 19% for predicting no change", "least_change_taken_as_resolved": "7%"}, "dielectric constant κ": {"bar": "missed, with an error in a change of 37% (45% among films), against a bar of 15% and 90% for predicting no change", "least_change_taken_as_resolved": "57%"}, "Tauc gap": {"bar": "missed, with an error in a change of 23%, against a bar of 9% and 39% for predicting no change", "least_change_taken_as_resolved": "26%"}, "mean bond length": {"bar": "missed, with an error in a change of 2.7% among films, against a bar of 2% and 22% for predicting no change", "least_change_taken_as_resolved": "4%"}, "mean coordination number": {"bar": "missed, with an error in a change of 13% (15% among films), against a bar of 10% and 69% for predicting no change", "least_change_taken_as_resolved": "17%"}}}, "atoms_in_the_cell": {"Al": 30, "Ba": 8, "O": 57, "Si": 2}, "density_g_per_cm3": 3.508, "youngs_modulus_gpa": 90.468, "mean_coordination": 4.85, "mean_bond_length_angstrom": 2.086, "formation_energy_ev_per_atom": -3.25, "static_dielectric_constant": 8.747, "refractive_index": 1.648, "tauc_gap_ev": 5.758, "bulk_modulus_gpa": 63.599, "shear_modulus_gpa": 35.817, "electronic_dielectric_constant": 2.671, "hse06_gap_between_levels_at_gamma_ev": 5.089, "failures": [], "structure_from_the_learned_potential": {"cubic_cell_side_angstrom": 11.09, "positions_angstrom": {"Al": [[10.431, 6.609, 6.457], [3.761, 0.911, 10.448], [10.713, 3.841, 7.761], [5.209, 2.052, 6.827], [6.696, 10.924, 6.297], [1.584, 9.519, 2.636], [5.082, 3.566, 9.456], [5.634, 9.132, 10.689], [6.476, 9.298, 4.377], [10.071, 7.833, 1.107], [11.067, 2.668, 3.309], [8.623, 2.246, 1.566], [0.971, 8.458, 7.984], [6.004, 0.413, 9.301], [7.649, 7.761, 7.005], [4.49, 8.327, 1.853], [0.626, 4.952, 4.899], [3.053, 7.743, 9.82], [8.423, 8.578, 10.084], [8.367, 0.503, 10.448], [10.277, 5.255, 1.936], [5.913, 6.521, 9.187], [7.628, 9.908, 1.721], [2.423, 2.529, 4.965], [0.073, 6.259, 9.921], [9.471, 10.039, 7.969], [8.162, 1.676, 7.492], [10.337, 3.374, 10.701], [1.978, 2.775, 9.211], [1.935, 7.859, 5.12]], "Ba": [[3.232, 5.397, 7.205], [6.921, 5.439, 1.464], [5.566, 1.223, 2.658], [0.632, 10.935, 10.824], [2.606, 4.848, 0.828], [10.236, 10.765, 4.512], [7.508, 4.629, 5.856], [2.901, 10.682, 7.091]], "O": [[0.849, 2.766, 10.522], [7.828, 0.491, 1.127], [1.248, 2.744, 2.08], [8.506, 8.609, 8.274], [6.855, 9.073, 6.118], [1.947, 9.065, 9.318], [10.564, 4.836, 6.294], [8.701, 8.976, 0.756], [9.268, 6.635, 2.144], [0.579, 6.711, 5.143], [0.269, 5.813, 0.692], [4.171, 8.116, 0.073], [9.539, 10.506, 9.654], [4.618, 10.517, 10.03], [6.897, 1.844, 6.211], [10.398, 4.639, 9.376], [1.326, 9.281, 4.351], [11.055, 9.776, 7.332], [2.534, 1.089, 9.232], [5.836, 4.998, 10.117], [9.382, 2.805, 7.463], [7.872, 9.762, 3.43], [3.34, 6.913, 4.697], [3.183, 1.813, 3.498], [9.936, 7.506, 10.404], [8.85, 7.035, 5.982], [7.046, 10.212, 10.065], [1.249, 0.171, 2.375], [6.741, 6.423, 7.638], [2.194, 4.264, 4.976], [4.346, 7.187, 8.761], [0.318, 8.826, 1.638], [9.643, 1.78, 2.941], [7.525, 1.361, 9.081], [10.822, 4.468, 3.459], [4.349, 6.512, 2.236], [5.949, 9.379, 1.37], [0.727, 1.986, 4.76], [8.489, 0.001, 6.885], [2.217, 8.179, 6.796], [5.778, 10.869, 4.795], [7.131, 3.03, 2.048], [3.636, 1.982, 6.124], [3.216, 1.248, 0.963], [5.642, 5.476, 4.381], [5.47, 8.089, 3.66], [5.408, 3.511, 7.73], [9.402, 1.871, 10.947], [3.353, 3.777, 9.637], [9.508, 3.925, 1.102], [1.873, 6.429, 9.856], [5.48, 0.342, 7.577], [5.209, 1.877, 10.092], [3.24, 9.348, 2.346], [0.004, 6.979, 8.041], [1.278, 3.35, 7.743], [6.766, 7.718, 10.228]], "Si": [[2.222, 1.46, 2.241], [4.684, 6.626, 3.86]]}}, "structure_relaxed_by_dft": {"cubic_cell_side_angstrom": 11.084, "positions_angstrom": {"Al": [[10.416, 6.617, 6.453], [3.762, 0.909, 10.434], [10.702, 3.839, 7.757], [5.209, 2.051, 6.816], [6.684, 10.917, 6.291], [1.591, 9.528, 2.65], [5.091, 3.557, 9.45], [5.633, 9.122, 10.685], [6.465, 9.282, 4.385], [10.061, 7.861, 1.117], [11.045, 2.667, 3.299], [8.598, 2.248, 1.554], [0.97, 8.449, 7.991], [6.005, 0.407, 9.299], [7.643, 7.756, 7.01], [4.497, 8.32, 1.859], [0.605, 4.946, 4.905], [3.058, 7.751, 9.812], [8.423, 8.594, 10.083], [8.368, 0.51, 10.441], [10.286, 5.244, 1.932], [5.92, 6.519, 9.195], [7.618, 9.915, 1.728], [2.416, 2.542, 4.964], [0.069, 6.251, 9.913], [9.468, 10.027, 7.962], [8.161, 1.667, 7.48], [10.34, 3.386, 10.71], [1.977, 2.76, 9.188], [1.928, 7.849, 5.119]], "Ba": [[3.232, 5.402, 7.207], [6.94, 5.437, 1.456], [5.548, 1.199, 2.663], [0.646, 10.935, 10.812], [2.643, 4.862, 0.788], [10.221, 10.768, 4.508], [7.503, 4.624, 5.886], [2.925, 10.651, 7.063]], "O": [[0.844, 2.746, 10.493], [7.817, 0.495, 1.12], [1.231, 2.758, 2.067], [8.503, 8.6, 8.275], [6.844, 9.064, 6.126], [1.95, 9.072, 9.315], [10.541, 4.844, 6.3], [8.704, 8.995, 0.766], [9.295, 6.639, 2.139], [0.569, 6.709, 5.138], [0.283, 5.729, 0.655], [4.167, 8.112, 0.081], [9.533, 10.488, 9.652], [4.619, 10.505, 10.033], [6.894, 1.828, 6.197], [10.373, 4.637, 9.368], [1.333, 9.289, 4.366], [11.051, 9.764, 7.325], [2.544, 1.079, 9.206], [5.827, 4.997, 10.118], [9.382, 2.793, 7.448], [7.857, 9.764, 3.437], [3.331, 6.91, 4.684], [3.175, 1.835, 3.489], [9.945, 7.514, 10.414], [8.838, 7.049, 5.969], [7.048, 10.202, 10.063], [1.247, 0.18, 2.376], [6.751, 6.413, 7.651], [2.181, 4.274, 4.981], [4.36, 7.196, 8.76], [0.333, 8.821, 1.651], [9.625, 1.77, 2.924], [7.525, 1.355, 9.07], [10.8, 4.463, 3.464], [4.357, 6.499, 2.228], [5.948, 9.374, 1.374], [0.724, 1.99, 4.746], [8.477, 11.071, 6.886], [2.213, 8.15, 6.801], [5.743, 10.841, 4.803], [7.089, 3.024, 2.014], [3.634, 1.99, 6.117], [3.204, 1.258, 0.951], [5.631, 5.454, 4.394], [5.472, 8.069, 3.658], [5.425, 3.506, 7.725], [9.392, 1.881, 10.938], [3.357, 3.758, 9.612], [9.48, 3.924, 1.114], [1.872, 6.439, 9.834], [5.473, 0.344, 7.576], [5.216, 1.873, 10.089], [3.244, 9.345, 2.351], [11.072, 6.978, 8.042], [1.276, 3.353, 7.727], [6.774, 7.712, 10.236]], "Si": [[2.213, 1.477, 2.233], [4.68, 6.608, 3.857]]}}, "run_times": ["melt and quench on the learned potential PET-MAD-S 1.6 (with VASP's single points, to correct its pressure), 6 runs (97 atoms): 3,511 to 10,864 s each on 4 vCPUs (AMD EPYC, Intel Xeon).", "r²SCAN+rVV10 relaxation in VASP, 6 runs (97 atoms): 221 to 686 s each on 16 vCPUs (AMD EPYC, Intel Xeon).", "r²SCAN response to a field in VASP, 4 runs (97 atoms): 1,077 to 2,407 s each on 16 vCPUs (AMD EPYC).", "r²SCAN+rVV10 force constants in VASP, 4 runs (97 atoms): 405 to 702 s each on 16 vCPUs (AMD EPYC, Intel Xeon).", "r²SCAN+rVV10 elastic constants in VASP, 6 runs (97 atoms): 728 to 1,331 s each on 16 vCPUs (AMD EPYC, Intel Xeon).", "HSE06 levels in VASP, 4 runs (97 atoms): 152 to 298 s each on 16 vCPUs (AMD EPYC).", "r²SCAN optical spectrum in VASP, 4 runs (97 atoms): 348 to 661 s each on 16 vCPUs (AMD EPYC, Intel Xeon)."]}